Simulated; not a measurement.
{"formula": "Sr2Ir2In", "space_group": "C2/c", "property": "Bader charges", "method": {"name": "r²SCAN, with Bader's analysis of the density", "program": "our DFT code", "known_error": "In our tests on over 100 crystals, our DFT code's and VASP's mean charges of an element differed by 0.01 e in the median, and by about 0.3 e at most, in perchlorates, where our DFT code's match a calculation with all the electrons."}, "notes": ["A Bader charge is not an oxidation state: in a salt it's usually smaller, and in an alloy it also counts how the atoms share the space.", "Our own script averages the atoms' charges, and gives any maximum of the density on a bond between two like atoms of a non-metal or metalloid to those atoms.", "Electrons between the atoms, as in an electride, count as an atom's unless the density has a maximum there.", "The values leave out spin–orbit coupling."], "values": {"mean_charges_e": {"Sr": 1.33, "Ir": -1.38, "In": 0.1}, "mean_basin_volumes_Å3": {"Sr": 19.4, "Ir": 30.3, "In": 25.1}}, "structure": {"cell": {"a": 10.394, "b": 6.047, "c": 8.11, "beta": 102.7}, "sites": [["Sr", "8f", 0.1469, 0.1411, 0.1434], ["Ir", "8f", 0.1458, 0.3447, 0.509], ["In", "4e", 0, 0.5986, 0.25]], "relaxed_in": "r²SCAN", "starting_structure": "a calculated one, made by putting other elements into a structure from the Materials Project or the Crystallography Open Database and relaxing it with the learned potential PET-OMat"}, "ground_state": {"method": "r²SCAN", "program": "our DFT code", "energy_above_hull_meV_per_atom": 10, "magnetic_order": "none"}, "run_times": {"this_property": ["Our DFT code, r²SCAN single point with Bader charges (10 atoms, 384 k-points): 17 s on 16 vCPUs (AMD EPYC)."]}}